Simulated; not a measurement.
{"formula": "TlCdCo2Cl8", "space_group": "P-1", "property": "Bader charges", "method": {"name": "r²SCAN+U+rVV10 (U = 2.3 eV on Co), with Bader's analysis of the density", "program": "our DFT code", "known_error": "In our tests on over 100 crystals, our DFT code's and VASP's mean charges of an element differed by 0.01 e in the median, and by about 0.3 e at most, in perchlorates, where our DFT code's match a calculation with all the electrons."}, "notes": ["Sites are numbered by element in the order of the structure's list, and are given only where an element's atoms differ by 0.05 e or more.", "A Bader charge is not an oxidation state: in a salt it's usually smaller, and in an alloy it also counts how the atoms share the space.", "Our own script averages the atoms' charges, and gives any maximum of the density on a bond between two like atoms of a non-metal or metalloid to those atoms.", "The values leave out spin–orbit coupling.", "The remaining notes are on the crystal's structure and ground state.", "In our tests on five chlorides and bromides, the gap in r²SCAN with a U was up to 1.5 eV too narrow.", "r²SCAN+U+rVV10 can choose the wrong magnetic order, or give one to a crystal that really has none."], "caution": "The crystal's structure or ground state is in some doubt; see the notes after the results.", "values": {"mean_charges_e": {"Tl": 0.82, "Cd": 1.24, "Co": 1.29, "Cl": -0.58}, "charges_of_unlike_sites_e": {"Cl1": -0.6, "Cl2": -0.6, "Cl3": -0.53, "Cl4": -0.59}, "mean_basin_volumes_Å3": {"Tl": 31.8, "Cd": 15.7, "Co": 12.0, "Cl": 28.3}}, "structure": {"cell": {"a": 6.212, "b": 6.274, "c": 9.422, "alpha": 71.56, "beta": 72.24, "gamma": 60.49}, "sites": [["Tl", "1a", 0, 0, 0], ["Cd", "1h", 0.5, 0.5, 0.5], ["Co", "2i", 0.2513, 0.2435, 0.2514], ["Cl", "2i", 0.1125, 0.7858, 0.676], ["Cl", "2i", 0.2066, 0.575, 0.3223], ["Cl", "2i", 0.3483, 0.3058, 0.0015], ["Cl", "2i", 0.4278, 0.1136, 0.6676]], "relaxed_in": "r²SCAN+U+rVV10 (U = 2.3 eV on Co)", "starting_structure": "a calculated one from the Alexandria database"}, "ground_state": {"method": "r²SCAN+U+rVV10", "program": "our DFT code", "energy_above_hull_meV_per_atom": 129, "magnetic_order": "antiferromagnetic", "kind_of_order_is_decided_in_this_method": false}, "notes_on_the_results": {"notes": ["The remaining notes are on the crystal's structure and ground state.", "The crystal's relaxation began in space group R-3 with 12 atoms in the primitive cell, and didn't keep that symmetry.", "The magnetic order is undecided, since the lowest states are too close to rank with confidence."]}, "run_times": {"this_property": ["Our DFT code, r²SCAN+U+rVV10 single point with Bader charges (24 atoms, 240 k-points, spin-polarised): 5.2 min on 16 vCPUs (Intel Xeon)."]}}